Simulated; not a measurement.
{"formula": "Ce(CN2)Cl", "space_group": "P2_1/m", "property": "refractive index and optical absorption", "method": {"name": "r²SCAN by independent particles, moved to HSE06's gap, without excitons, local fields, phonons or spin–orbit coupling", "program": "dft", "known_error": "We have no test on magnets, and in our tests on 54 other crystals with direct gaps over 1.2 eV, it missed the refractive index measured below the gap by 3% on average."}, "notes": ["Spin–orbit coupling, which is left out, splits a partly filled f shell, and may change the gap and this spectrum markedly.", "The onsets share the error of HSE06's gap. We have no test on such magnets, and in our tests on 44 magnetic insulators of 3d metals HSE06 missed the measured gap by 0.7 eV on average.", "The remaining notes are on the crystal's structure and ground state.", "r²SCAN leaves the 4f electron of trivalent Ce at the Fermi level, which can make an insulator a metal. A partly filled 4f shell has several states in r²SCAN, and a calculation can end in one that is up to 0.1 eV per atom above the lowest.", "r²SCAN can choose the wrong magnetic order, or give one to a crystal that really has none."], "caution": "The crystal's structure or ground state is in some doubt; see the notes after the results.", "values": {"refractive_index_at_long_wavelengths": 1.94, "electronic_permittivity": 3.77, "refractive_index_at_589_nm": 1.97, "refractive_index_at_589_nm_by_polarisation": {"at 20° from c": 1.83, "nearly perpendicular to the ac plane": 1.85, "at 9° from a": 2.21}, "birefringence_at_long_wavelengths": 0.354, "birefringence_at_589_nm": 0.375, "abbe_number": 47, "onset_of_direct_absorption_at_1_per_μm_eV": 4.29, "onset_above_band_gap_eV": 0.06, "onset_of_direct_absorption_at_10_per_μm_eV": 6.11, "direct_absorption_at_589_nm_per_μm": 0, "efficiency_of_an_ideal_solar_cell_0.5_μm_thick_by_direct_absorption_percent": 0.0}, "structure": {"cell": {"a": 5.326, "b": 3.968, "c": 7.545, "beta": 100.2}, "sites": [["Ce", "2e", 0.174, 0.25, 0.236], ["C", "2e", 0.348, 0.25, 0.8584], ["N", "2e", 0.1233, 0.25, 0.8813], ["N", "2e", 0.5691, 0.25, 0.84], ["Cl", "2e", 0.7451, 0.25, 0.4582]], "relaxed_in": "r²SCAN", "starting_structure": "a calculated one, made by putting other elements into a structure from the Materials Project or the Crystallography Open Database and relaxing it with the learned potential PET-OMat"}, "ground_state": {"method": "r²SCAN", "program": "dft", "energy_above_hull_meV_per_atom": 0, "magnetic_order": "antiferromagnetic"}, "notes_on_the_results": {"notes": ["Every transition is moved up by 3.27 eV, which makes the least direct gap 4.29 eV, as in HSE06. The band gap in HSE06 is 4.23 eV, and without phonons nothing is absorbed between the two.", "The transition across r²SCAN's least direct gap is forbidden or nearly so: its Kane energy 2|p|²/m is under 0.01 eV. No transition at that point up to 3.0 eV higher has a mean Kane energy of 1 eV.", "The polarisations' onsets lie close together: their spread, from where one reaches 1 per μm to where all do, is 0.03 eV.", "Up to 11 eV, the mean ε₂, smoothed by 0.1 eV, has peaks of 0.21 at 5.1 eV, 1.5 at 6.5 eV, 3.0 at 7.2 eV and 5.9 at 9.6 eV.", "The shift exceeds the gap that it corrects, so the strength of the absorption near the edge is uncertain. Where that absorption is strong, the index is uncertain too, even at long wavelengths. In a magnet one shift for all transitions is crude, and those within an ion's own shell, which colour many such crystals, are missing. Its magnetic order, with its orbitals, has less symmetry than the given structure, and so adds to any difference between polarisations. Domains, or warmth, would average that part out. Local fields, which are strong in a molecule or a molecular ion, would lower the index most along its bonds, and can halve the birefringence. r²SCAN misplaces the f levels of Ce, so the transitions from or to them are unreliable.", "The remaining notes are on the crystal's structure and ground state.", "Beside the open 4f shell of trivalent Ce, the gap in r²SCAN usually opens at the 4f levels, and one of this size was typically a third of HSE06's in our tests."]}, "run_times": {"this_property": ["HSE06 single point with band energies (20 atoms, 32 k-points, bands at 8 k-points, spin-polarised): 41 min on 16 vCPUs (Intel Xeon).", "r²SCAN single point with independent-particle optics, 2 runs (20 atoms, 126 k-points, spin-polarised): 5.3 min (1 k-point for the optics, 75 empty bands) and 17 min (113 empty bands, k·p interpolation between the k-points) on 16 vCPUs.", "Together these used 17 vCPU-hours."]}}